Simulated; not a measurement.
{"formula": "Ca2Ge2Sb", "space_group": "P4/mbm", "property": "optical response and colour of a metal", "method": {"name": "r²SCAN+rVV10", "program": "dft", "known_error": "In our tests on 21 metals, its reflectance near 633 nm missed the measured one by 4 percentage points in the median, but by 19 to 28 in copper, TiN and AuAl₂, and in an earlier test by 38 in VN."}, "notes": ["The spectrum is that of independent particles, without local fields or spin–orbit coupling. The free electrons' damping isn't calculated, but taken as 0.1 eV. The transitions between bands are smeared by 0.1 eV, and their lifetimes, which would smooth peaks and dips, are left out.", "A reflectance is a flat surface's at normal incidence, and the colour is that of its mirror reflection in daylight. They and ε are means over polarisations. The film is free-standing and has that mean ε, and the sunlight is AM1.5G. The sphere is far smaller than the wavelength, and a value for a range is a mean over photon energy. The dip is the lowest clear local minimum from 390 to 750 nm, and its place is only rough.", "The lowest plasmon is taken as the first energy at which ε₁ rises through zero with an ε₂ under 2, or under 5 if that zero is sharp. The strongest peak of energy loss can lie far higher. Over 8 eV ε₁ often grazes zero, so the plasmon can be many eV wide, and another zero could have counted. Its energy hasn't been tested against measurement."], "structure": {"cell": {"a": 7.509, "c": 4.358}, "sites": [["Ca", "4g", 0.1786, 0.6786, 0], ["Ge", "4h", 0.3832, 0.8832, 0.5], ["Sb", "2b", 0, 0, 0.5]], "relaxed_in": "r²SCAN+rVV10", "starting_structure": "a calculated one from the Alexandria database"}, "values": {"unscreened_plasma_energy_of_free_electrons_eV": 3.84, "least_unscreened_plasma_energy_over_polarisations_eV": 3.63, "polarisation_of_plasmon_and_onset": "along c", "lowest_plasmon_eV": 14.39, "interband_onset_eV": null, "reflectance_percent": {"450 nm": 49, "550 nm": 57, "633 nm": 53, "650 nm": 52}, "permittivity_at_633_nm": {"ε1": -6.9, "ε2": 27}, "dip_in_reflectance": {"wavelength_nm": 410, "reflectance_percent": 45}, "interband_ε2": {"0.5 eV": 44, "0.75 eV": 19, "1 eV": 19, "1.25 eV": 28, "1.5 eV": 33, "2 eV": 25, "3 eV": 9.2, "5 eV": 6.4}, "plasmonic_quality_−ε1/ε2_at_633_nm": 0.26, "colour_CIELAB": {"L*": 80, "a*": -6, "b*": 6, "C*": 8}, "sunlight_absorbed_by_an_opaque_piece_percent": 43, "daylight_through_a_10_nm_film_percent": 22, "width_of_hyperbolic_range_eV": 0.0, "absorption_of_a_small_sphere_in_water_um2_per_um3": {"400 to 700 nm": 13, "700 to 1350 nm": 8.6}, "mean_interband_ε2_from_800_to_2500_nm": 25}, "ground_state": {"method": "r²SCAN+rVV10", "program": "dft", "energy_above_hull_meV_per_atom": 109, "magnetic_order": "none"}, "notes_on_the_results": {"notes": ["The free electrons' plasma energy is 3.84 eV (3.6 across c and 4.2 along c). The plasmon is given for light polarised along c, where the crystal conducts best. That polarisation's ε₁ first rises through zero at 1.50 eV, but with an ε₂ of 2.9 that is too damped to count as a plasmon. With such a loss a zero counts only if its width is under a fifth of its energy, and this one's width is 0.40 eV. The lowest zero that is sharp, or has little loss, is the plasmon at 14.39 eV.", "Up to 8 eV, the mean ε₂ of the transitions between bands has local peaks of 33 at 1.5 eV and 12 at 3.3 eV. For light polarised along c, the ε₂ of the transitions between bands is already over 1 at 0.3 eV, the lowest energy that is looked at, so no onset is given. A clear window, in which it stays under 1 just above the plasmon, is looked for only where the plasmon lies under 5 eV.", "At 633 nm, by axis, ε is −13 + 39i across c and 4.9 + 3.0i along c. Depending on the polarisation, it reflects 70% across c and 19% along c, a contrast of 51 points.", "Between 0.5 and 5 eV, a small sphere of it in water absorbs with its most prominent peak at 1.32 eV, where its cross-section for each volume is 15 μm² per μm³ and ε is −2.9 + 3.3i for the polarisation that absorbs most. By 5 eV that cross-section has risen further, to 88. The sphere's plasmon needs ε₁ near −3.5 and a small ε₂.", "From 1.66 eV to 5.97 eV, ε₁ is negative for one polarisation and positive for another, and that is the widest of several such stretches. But to count as hyperbolic it has to be larger in size than ε₂ in both, and no such range is 0.05 eV wide. Within that stretch it comes nearest at 2.32 eV, where ε is −16 + 20i across c and 9.5 + 6.3i along c."]}, "run_times": {"this_property": ["r²SCAN+rVV10 single point with independent-particle optics (10 atoms, 224 k-points, 112-point k-mesh for the optics, 153 bands, k·p interpolation between the k-points): 91 s on 4 vCPUs (AMD EPYC)."]}}